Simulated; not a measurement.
{"material": "amorphous Zr₀.₉Si₀.₁O₂ on GaP", "family": "amorphous insulators on silicon, germanium and other cubic channels", "design": {"channel": "GaP", "host": "Zr", "guest": "Si", "share": 0.1, "nitrogen": 0}, "what": "one cell of amorphous Zr₀.₉Si₀.₁O₂", "formula": "Zr30O66Si3", "method": "Quenched from the melt with the learned potential PET-MAD, which also gave the vibrations, and relaxed with its cell in r²SCAN (our DFT code). The gap with vibrations is from one snapshot, so its difference from the gap at rest is noisy. A gap is at Γ. It passes over one filled level for every 20 anions, and up to as many empty ones that are spread over fewer than ten atoms. The optical permittivity is from r²SCAN in VASP.", "check_against_measurements": {"summary": "This method failed its check, against internal photoemission from one group on 12 channels and photoemission from seven groups on silicon. Between channels, a change in the insulator's conduction edge over the channel's valence edge was 0.68 eV off (root mean square), where 0.5 was allowed and predicting no change gives 0.70. A change of insulator was 0.69 eV off for electrons, against 0.64, and 0.87 for holes, against 0.92. Without silica, both were about twice as far off as predicting no change. Against internal photoemission, the conduction edges of insulators other than silica lay 0.5 eV too low on silicon, on average, and 0.5 eV too high on germanium. Barriers for holes were 0.7 eV too high on average, and Al₂O₃'s and HfO₂'s on silicon 0.9 to 2.3 eV too high. Nine of the alloy channels weren't compared, SiGe among them. The channel's gap, which the barrier for electrons subtracts, is unchecked, as are the density, the permittivity and the bonds.", "properties": {}}, "caveats": ["By our own rule, a cell is partly crystallised if its cations' strongest Bragg peak is over half a perfect crystal's. Glassy ones have 0.15 to 0.4 of it, and some lie between.", "The hybrid's gaps of these glasses can miss those of real films by about 2 eV either way. Silica's is 9.9 eV against a measured 8.9 (Afanas'ev and Stesmans, 2000)."], "quench_ps": 13.8, "partly_crystallised": false, "density_g_cm3": 4.886, "optical_permittivity_zz": 4.208, "gap_ev": {"r2scan": 4.316, "hse06": 5.41, "dielectric_dependent_pbe0": 6.058, "dielectric_dependent_pbe0_with_vibrations": 5.699}, "cations": {"Si": {"anions_around": 4.333, "median_bond_angstrom": 1.649}, "Zr": {"anions_around": 6.4, "median_bond_angstrom": 2.122}}, "largest_force_left_ev_angstrom": 0.027, "structure_from_learned_potential": {"lattice_angstrom": [[10.947, 0.0, 0.0], [0.0, 10.947, 0.0], [0.0, 0.0, 10.947]], "sites_fractional": [["O", 0.5321, 0.5095, 0.095], ["Zr", 0.9092, 0.6027, 0.8112], ["Zr", 0.4412, 0.875, 0.6909], ["O", 0.1398, 0.2464, 0.8304], ["O", 0.9155, 0.5205, 0.3814], ["O", 0.3413, 0.2706, 0.687], ["O", 0.1337, 0.8015, 0.9105], ["Zr", 0.2506, 0.1063, 0.7569], ["O", 0.5988, 0.9113, 0.3076], ["O", 0.0576, 0.4915, 0.7612], ["Zr", 0.7266, 0.8285, 0.6165], ["O", 0.3525, 0.8295, 0.0058], ["O", 0.0862, 0.4299, 0.2544], ["O", 0.2816, 0.8987, 0.3491], ["O", 0.2057, 0.0441, 0.9427], ["Zr", 0.3053, 0.3501, 0.2981], ["O", 0.0775, 0.0335, 0.4102], ["O", 0.9269, 0.1964, 0.321], ["Zr", 0.0286, 0.7667, 0.0633], ["O", 0.0152, 0.7271, 0.7275], ["O", 0.4719, 0.2688, 0.2334], ["Zr", 0.9999, 0.9103, 0.8206], ["O", 0.0819, 0.6558, 0.4041], ["O", 0.5531, 0.8308, 0.5423], ["Zr", 0.4872, 0.3301, 0.0475], ["O", 0.3204, 0.7488, 0.7178], ["O", 0.6772, 0.1706, 0.8173], ["O", 0.8808, 0.781, 0.9218], ["Zr", 0.7575, 0.5239, 0.494], ["O", 0.9995, 0.954, 0.0479], ["Zr", 0.4326, 0.6695, 0.0378], ["Zr", 0.1851, 0.6555, 0.7958], ["O", 0.7759, 0.409, 0.1558], ["O", 0.3047, 0.3874, 0.1136], ["O", 0.1156, 0.1403, 0.1573], ["O", 0.7881, 0.4933, 0.6776], ["O", 0.16, 0.18, 0.5972], ["Zr", 0.6893, 0.7943, 0.9157], ["O", 0.1751, 0.6536, 0.1518], ["O", 0.6105, 0.7343, 0.0735], ["O", 0.6027, 0.1928, 0.6015], ["Zr", 0.2696, 0.0516, 0.4449], ["Zr", 0.0011, 0.0253, 0.2328], ["O", 0.8946, 0.213, 0.6002], ["O", 0.5924, 0.3878, 0.8927], ["Zr", 0.1644, 0.3625, 0.682], ["Zr", 0.0566, 0.1612, 0.9839], ["O", 0.5811, 0.5947, 0.504], ["Zr", 0.711, 0.5761, 0.1277], ["Zr", 0.9268, 0.3267, 0.1908], ["O", 0.4157, 0.6991, 0.2312], ["Zr", 0.5402, 0.7343, 0.3719], ["O", 0.0518, 0.8317, 0.2503], ["O", 0.2136, 0.221, 0.3712], ["Zr", 0.7519, 0.1144, 0.9781], ["O", 0.1242, 0.9814, 0.7181], ["O", 0.3493, 0.0116, 0.6078], ["O", 0.3716, 0.6916, 0.4574], ["O", 0.8869, 0.1668, 0.0947], ["O", 0.2672, 0.5167, 0.6641], ["Zr", 0.6313, 0.5369, 0.7921], ["Zr", 0.4002, 0.5271, 0.539], ["O", 0.6802, 0.1248, 0.3164], ["Zr", 0.5173, 0.0783, 0.2105], ["O", 0.8166, 0.7206, 0.4966], ["Si", 0.0766, 0.5018, 0.3934], ["O", 0.4395, 0.102, 0.3807], ["Zr", 0.2425, 0.7266, 0.3174], ["Zr", 0.1563, 0.492, 0.0594], ["O", 0.9142, 0.0936, 0.8627], ["Si", 0.334, 0.9719, 0.9749], ["Zr", 0.5118, 0.2749, 0.76], ["Zr", 0.5736, 0.2485, 0.431], ["O", 0.7427, 0.6999, 0.747], ["O", 0.2453, 0.5069, 0.3891], ["O", 0.6083, 0.184, 0.0751], ["O", 0.0336, 0.3477, 0.0356], ["Zr", 0.0268, 0.205, 0.4748], ["O", 0.4338, 0.3742, 0.4404], ["O", 0.7579, 0.5753, 0.9389], ["Zr", 0.9101, 0.7253, 0.3321], ["O", 0.8855, 0.6733, 0.1587], ["O", 0.7035, 0.3693, 0.4242], ["O", 0.0315, 0.5957, 0.9621], ["O", 0.4101, 0.2401, 0.9105], ["Si", 0.7175, 0.9878, 0.363], ["O", 0.3924, 0.0389, 0.0923], ["O", 0.516, 0.4463, 0.6771], ["O", 0.6962, 0.645, 0.3059], ["O", 0.8511, 0.9382, 0.6993], ["O", 0.2848, 0.5714, 0.9404], ["O", 0.5294, 0.6736, 0.8641], ["O", 0.6145, 0.8953, 0.7656], ["Zr", 0.7747, 0.1099, 0.6722], ["O", 0.839, 0.9227, 0.3082], ["O", 0.7, 0.9526, 0.0101], ["O", 0.3955, 0.9937, 0.8385], ["O", 0.7328, 0.9977, 0.5102], ["O", 0.0729, 0.3968, 0.5056]]}, "structure_after_r2scan": {"lattice_angstrom": [[10.733, 0.272, -0.073], [0.272, 11.129, 0.019], [-0.073, 0.019, 11.039]], "sites_fractional": [["O", 0.5354, 0.5176, 0.0947], ["Zr", 0.9093, 0.6029, 0.8149], ["Zr", 0.4369, 0.8657, 0.6957], ["O", 0.1284, 0.2403, 0.8185], ["O", 0.9148, 0.5286, 0.3818], ["O", 0.3383, 0.2663, 0.6932], ["O", 0.1335, 0.7947, 0.9134], ["Zr", 0.242, 0.098, 0.7477], ["O", 0.5962, 0.9124, 0.314], ["O", 0.0604, 0.4886, 0.7675], ["Zr", 0.7278, 0.8276, 0.6221], ["O", 0.3491, 0.8372, 0.0104], ["O", 0.0844, 0.4346, 0.2515], ["O", 0.2923, 0.9032, 0.345], ["O", 0.1979, 0.0416, 0.9371], ["Zr", 0.3121, 0.3408, 0.3036], ["O", 0.0793, 0.0364, 0.4044], ["O", 0.9263, 0.2001, 0.311], ["Zr", 0.0264, 0.7655, 0.0635], ["O", 0.0153, 0.723, 0.7312], ["O", 0.4894, 0.2737, 0.2371], ["Zr", 0.0028, 0.9077, 0.8241], ["O", 0.0846, 0.6533, 0.3973], ["O", 0.5485, 0.8222, 0.5486], ["Zr", 0.5005, 0.3396, 0.0527], ["O", 0.3165, 0.741, 0.7141], ["O", 0.6701, 0.1618, 0.8195], ["O", 0.8791, 0.7813, 0.9209], ["Zr", 0.7596, 0.5248, 0.4965], ["O", 0.9873, 0.95, 0.048], ["Zr", 0.4274, 0.6734, 0.0405], ["Zr", 0.188, 0.647, 0.7937], ["O", 0.7762, 0.4147, 0.1552], ["O", 0.3143, 0.3907, 0.1235], ["O", 0.1159, 0.1301, 0.1505], ["O", 0.7877, 0.4954, 0.679], ["O", 0.1619, 0.1766, 0.5888], ["Zr", 0.6851, 0.7937, 0.9179], ["O", 0.1819, 0.6536, 0.1488], ["O", 0.6057, 0.7373, 0.0737], ["O", 0.6081, 0.2019, 0.6027], ["Zr", 0.2738, 0.0537, 0.44], ["Zr", 0.0025, 0.0248, 0.2276], ["O", 0.892, 0.2037, 0.5946], ["O", 0.6044, 0.3897, 0.8935], ["Zr", 0.1624, 0.3602, 0.6775], ["Zr", 0.0539, 0.1669, 0.9761], ["O", 0.5771, 0.5893, 0.496], ["Zr", 0.7137, 0.5848, 0.1308], ["Zr", 0.9316, 0.3281, 0.1838], ["O", 0.4148, 0.7043, 0.2313], ["Zr", 0.5338, 0.7376, 0.376], ["O", 0.0571, 0.8324, 0.2486], ["O", 0.2056, 0.2228, 0.3662], ["Zr", 0.752, 0.1041, 0.9767], ["O", 0.1213, 0.9741, 0.7144], ["O", 0.3489, 0.0038, 0.6051], ["O", 0.3606, 0.6893, 0.4536], ["O", 0.8866, 0.1774, 0.0822], ["O", 0.2618, 0.5124, 0.6603], ["Zr", 0.6294, 0.5391, 0.7956], ["Zr", 0.3953, 0.5267, 0.5358], ["O", 0.6858, 0.1177, 0.3185], ["Zr", 0.5208, 0.0825, 0.2089], ["O", 0.8127, 0.7196, 0.4992], ["Si", 0.0777, 0.5006, 0.3919], ["O", 0.4372, 0.1137, 0.3746], ["Zr", 0.2376, 0.7386, 0.3112], ["Zr", 0.1616, 0.4923, 0.0625], ["O", 0.9136, 0.0923, 0.8575], ["Si", 0.3343, 0.9766, 0.9749], ["Zr", 0.5114, 0.2817, 0.7653], ["Zr", 0.5889, 0.2511, 0.4296], ["O", 0.7391, 0.6978, 0.7492], ["O", 0.2438, 0.4905, 0.3981], ["O", 0.614, 0.1817, 0.077], ["O", 0.0449, 0.3467, 0.0344], ["Zr", 0.0224, 0.2064, 0.468], ["O", 0.4408, 0.3711, 0.4451], ["O", 0.7583, 0.5814, 0.9424], ["Zr", 0.9068, 0.7262, 0.3348], ["O", 0.886, 0.6777, 0.1613], ["O", 0.7151, 0.3698, 0.4277], ["O", 0.0308, 0.5942, 0.9664], ["O", 0.416, 0.26, 0.9191], ["Si", 0.7163, 0.9817, 0.3699], ["O", 0.3944, 0.0469, 0.0874], ["O", 0.5109, 0.4526, 0.6831], ["O", 0.6959, 0.6528, 0.3063], ["O", 0.8506, 0.9345, 0.703], ["O", 0.2894, 0.5684, 0.9425], ["O", 0.524, 0.6801, 0.8642], ["O", 0.6115, 0.894, 0.7671], ["Zr", 0.7756, 0.1074, 0.6748], ["O", 0.8429, 0.9185, 0.3165], ["O", 0.6947, 0.9488, 0.0129], ["O", 0.3929, 0.993, 0.8383], ["O", 0.7256, 0.993, 0.516], ["O", 0.0648, 0.3955, 0.504]]}, "run_times": ["r²SCAN and HSE06 on the channel's crystal in our DFT code (8 atoms): 15 s on 16 vCPUs (AMD EPYC).", "melt, quench and vibrations of the glass with PET-MAD, 6 runs (99 atoms): 1,009 to 1,249 s each on 4 vCPUs (Intel Xeon).", "r²SCAN relaxation of the glass in our DFT code, 6 runs (99 atoms): 98 to 351 s each on 16 vCPUs (AMD EPYC, Intel Xeon).", "levels of the glass in our DFT code, once with HSE06 and twice with dielectric-dependent PBE0, 6 runs (99 atoms): 183 to 368 s each on 16 vCPUs (AMD EPYC).", "melt and quench of the insulator on the channel with PET-MAD, 10 runs (217 atoms): 1,034 to 1,223 s each on 16 vCPUs (AMD EPYC, Intel Xeon).", "r²SCAN relaxation of the stack in our DFT code, 10 runs (217 atoms): 123 to 203 s each on 16 vCPUs (AMD EPYC)."]}